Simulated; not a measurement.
{"formula": "Rb2KNaBr4", "space_group": "P2/m", "property": "relaxed structure and formation energy", "method": {"name": "r²SCAN+rVV10", "program": "dft"}, "notes": ["A learned potential took the relaxation's first steps, and DFT finished it. No distortion of lower symmetry was looked for, except any that an order of spins or orbitals brings, so the crystal may be unstable against one.", "The hull is built from a list of measured and predicted phases of these elements, in the same method. Most of those were relaxed by a learned potential and then loosely by DFT, which in a few left the potential's cell as it was.", "A label such as Rb1 counts that element's sites, in the structure's order.", "The formation energy is relative to bcc Rb, bcc K, bcc Na and solid Br₂.", "Our list of phases has no other structure of this formula, so none was compared.", "The gap of a halide in r²SCAN+rVV10 is typically 25 to 35% too narrow, by our tests."], "structure": {"cell": {"a": 7.984, "b": 4.604, "c": 8.069, "beta": 109.13}, "sites": [["Rb", "1a", 0, 0, 0], ["Rb", "1e", 0.5, 0.5, 0], ["K", "1f", 0, 0.5, 0.5], ["Na", "1g", 0.5, 0, 0.5], ["Br", "2m", 0.2555, 0, 0.7272], ["Br", "2n", 0.2709, 0.5, 0.279]], "relaxed_in": "r²SCAN+rVV10", "before_relaxation": {"source": "a calculated one from the Alexandria database", "space_group": "P2/m", "cell": {"a": 8.183, "b": 4.723, "c": 8.225, "beta": 109.26}, "sites": [["Rb", "1a", 0, 0, 0], ["Rb", "1e", 0.5, 0.5, 0], ["K", "1f", 0, 0.5, 0.5], ["Na", "1g", 0.5, 0, 0.5], ["Br", "2m", 0.2553, 0, 0.7288], ["Br", "2n", 0.2697, 0.5, 0.2771]]}}, "values": {"formation_energy_eV_per_atom": -1.912, "energy_above_hull_meV_per_atom": 26, "cohesive_energy_eV_per_atom": 3.12, "band_gap_eV": 4.78, "gap_is_direct": true, "least_direct_gap_eV": 4.78, "density_g_per_cm3": 3.27, "volume_Å3_per_atom": 35.03, "magnetic_order": "none", "dimensions_of_bonding": 3, "is_polar": false, "nearest_neighbours_Å": {"Na–Br": 3.09, "K–Br": 3.22, "Rb–Br": 3.33}, "neighbours": {"Rb1": "6 Br (4 at 3.44 and 2 at 3.46 Å) [RbBr₆ octahedron, angles 84 to 96°]", "Rb2": "6 Br (2 at 3.33 and 4 at 3.34 Å) [RbBr₆ octahedron, angles 83 to 97°]", "K": "6 Br at 3.22 Å [KBr₆ octahedron, angles 84 to 96°]", "Na": "6 Br (2 at 3.09 and 4 at 3.11 Å) [NaBr₆ octahedron, angles 85 to 95°]", "Br1": "1 Na at 3.09 Å, 2 K at 3.22 Å and 3 Rb (2 at 3.34 and 1 at 3.46 Å)", "Br2": "2 Na at 3.11 Å, 1 K at 3.22 Å and 3 Rb (1 at 3.33 and 2 at 3.44 Å)"}, "lowest_mixture_of_other_formulas": [{"formula": "RbBr", "space_group": "Pm-3m", "share_of_atoms": 0.5, "formation_energy_eV_per_atom": -1.985, "structure_is_from": "the Materials Project"}, {"formula": "KBr", "space_group": "Fm-3m", "share_of_atoms": 0.25, "formation_energy_eV_per_atom": -1.979, "structure_is_from": "the Materials Project"}, {"formula": "NaBr", "space_group": "Fm-3m", "share_of_atoms": 0.25, "formation_energy_eV_per_atom": -1.8, "structure_is_from": "the Materials Project"}], "energy_above_that_mixture_meV_per_atom": 26}, "notes_on_the_results": {"notes": ["Through its 6 Br, Na shares edges with 2 Na. That count leaves out Rb and K.", "The RbBr in the mixture lies 3 meV per atom below its usual form, which is in space group Fm-3m (COD 9009737).", "No moments survive from a start with parallel spins.", "The band gap is direct, at Γ."], "on_the_method": {"known_error": "On compounds with a large volume per atom in our tests, it missed measured formation enthalpies by 0.06 eV per atom and volumes by 1.7% on average. Its competing phases and elements may have used any of our builds. Put on one zero, their energies agreed within 0.13 meV per atom in nine of ten, but about one magnetic run in fifty ended in another state."}}, "run_times": {"relaxation_and_ground_state": ["The learned potential PET-MAD, first guess at the structure, which DFT may not use (8 atoms): 11 s on 4 vCPUs (AMD EPYC).", "r²SCAN+rVV10 single point (8 atoms, 32 k-points, spin-polarised): 9 s on 4 vCPUs (Intel Xeon).", "r²SCAN+rVV10 relaxation (8 atoms, 32 k-points, 5 steps): 13 s on 4 vCPUs (Intel Xeon).", "r²SCAN+rVV10 relaxation (8 atoms, 128 k-points, 2 steps): 13 s on 16 vCPUs (Intel Xeon).", "r²SCAN+rVV10 single point with band energies (8 atoms, 32 k-points, bands at 96 k-points): 12 s on 16 vCPUs (AMD EPYC).", "r²SCAN+rVV10 single point with band energies (8 atoms, 32 k-points, bands at 5 k-points): 5 s on 4 vCPUs (Intel Xeon).", "Together these used 9.2 vCPU-minutes."]}}